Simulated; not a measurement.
{"series": "Ions by the loss of CO from FeFₙ(CO)2, in the gas", "what_changes": "the number of F ligands, n", "about": "These values are gathered from the members' own records, and the series may have further members that aren't given here. A pair of members is compared in the methods that have both. The methods disagree on it if two put it in opposite orders, each by more than any stated margin, and it's otherwise too close to tell if one is within that margin. Signs are counted likewise. A percentage is null where the mean size is within the margin. Agreement between methods doesn't show that they're right.", "quantities": [{"quantity": "the threshold at 0 K of dissociative ionisation, in eV", "methods_and_checks": ["A threshold is the least energy that an electron has to bring for the parts at rest, with no barrier or resonance calculated, and a negative one means that the step gives out energy. Single points in PySCF, in a triple-zeta basis with diffuse functions (quadruple zeta for CCSD(T)), on ωB97X-D3(BJ) structures, with a shared spin–orbit shift and, unless the value is vertical, zero-point energy. A member may never have been made. Each ion has the lowest form that any start reached. Other isomers weren't searched for, and may lie lower. The check that follows covers only the members that are marked as within it. On 16 measured thresholds of dissociative ionisation (of halomethanes, three hydrides and three carbonyls), ωB97M-V is off by a mean of 0.25 eV (2.1%), which passes the limit of 3% that was set beforehand, as do its trends."], "members": [{"member": "e⁻ + Fe(CO)2 → Fe(CO)⁺ + CO + 2 e⁻", "note": "ωB97M-V is 0.59 eV from CCSD(T) for this value, so the main value is unsure. CCSD(T) is unsure, since its triples move it by 0.94 eV for this value. Its own record has more doubts.", "ωB97M-V": 7.75, "PBE0-D3(BJ)": 8.15, "r²SCAN-D4": 8.6, "B2GP-PLYP-D3(BJ)": 8.51, "CCSD(T)": 8.35}, {"member": "e⁻ + FeF(CO)2 → FeF(CO)⁺ + CO + 2 e⁻", "note": "The methods disagree on the spin of FeF(CO)2: the doublet is lower in r²SCAN-D4 and B2GP-PLYP-D3(BJ), by up to 0.37 eV. The relaxed FeF(CO)2 is taken as the quartet in every method. In the reference determinant of CCSD(T), FeF(CO)2 is a mixture of spins (⟨S²⟩ is 4.07, against 3.75 for a pure quartet), which makes CCSD(T) and B2GP-PLYP-D3(BJ) less sure.", "ωB97M-V": 8.55, "PBE0-D3(BJ)": 8.91, "r²SCAN-D4": 9.54, "B2GP-PLYP-D3(BJ)": 8.46, "CCSD(T)": 8.6}, {"member": "e⁻ + FeF2(CO)2 → FeF2(CO)⁺ + CO + 2 e⁻", "ωB97M-V": 10.41, "PBE0-D3(BJ)": 10.32, "r²SCAN-D4": 10.26, "B2GP-PLYP-D3(BJ)": 10.37, "CCSD(T)": 10.19}], "agreement": {"margin": 0.05, "all methods": {"on_each_member's_sign": {"agree": 3, "disagree": 0}, "on_each_pair's_order": {"agree": 2, "disagree": 0, "too_close_to_tell": 1}}, "PBE0-D3(BJ) against ωB97M-V": {"on_each_member's_sign": {"agree": 3, "disagree": 0}, "on_each_pair's_order": {"agree": 3, "disagree": 0}, "mean_difference": 0.223, "mean_absolute_difference_as_percent_of_the_mean_size": 3.2, "mean_absolute_difference_in_changes_between_members_as_percent_of_their_mean_size": 18.4}, "r²SCAN-D4 against ωB97M-V": {"on_each_member's_sign": {"agree": 3, "disagree": 0}, "on_each_pair's_order": {"agree": 3, "disagree": 0}, "mean_difference": 0.563, "mean_absolute_difference_as_percent_of_the_mean_size": 7.5, "mean_absolute_difference_in_changes_between_members_as_percent_of_their_mean_size": 42.9}, "B2GP-PLYP-D3(BJ) against ωB97M-V": {"on_each_member's_sign": {"agree": 3, "disagree": 0}, "on_each_pair's_order": {"agree": 2, "disagree": 0, "too_close_to_tell": 1}, "mean_difference": 0.21, "mean_absolute_difference_as_percent_of_the_mean_size": 3.3, "mean_absolute_difference_in_changes_between_members_as_percent_of_their_mean_size": 32.0}, "CCSD(T) against ωB97M-V": {"on_each_member's_sign": {"agree": 3, "disagree": 0}, "on_each_pair's_order": {"agree": 3, "disagree": 0}, "mean_difference": 0.143, "mean_absolute_difference_as_percent_of_the_mean_size": 3.3, "mean_absolute_difference_in_changes_between_members_as_percent_of_their_mean_size": 30.8}}}, {"quantity": "the threshold at 0 K of dissociative attachment, with the electron on what remains, in eV", "methods_and_checks": ["A threshold is the least energy that an electron has to bring for the parts at rest, with no barrier or resonance calculated, and a negative one means that the step gives out energy. Single points in PySCF, in a triple-zeta basis with diffuse functions (quadruple zeta for CCSD(T)), on ωB97X-D3(BJ) structures, with a shared spin–orbit shift and, unless the value is vertical, zero-point energy. A member may never have been made. Each ion has the lowest form that any start reached. Other isomers weren't searched for, and may lie lower. Thresholds of attachment aren't checked against measurements."], "members": [{"member": "e⁻ + Fe(CO)2 → Fe(CO)⁻ + CO", "note": "In the reference determinant of CCSD(T), Fe(CO)2 is a mixture of spins (⟨S²⟩ is 2.26, against 2.00 for a pure triplet), which makes CCSD(T) and B2GP-PLYP-D3(BJ) less sure. In ωB97M-V, Fe(CO)⁻ is a mixture of spins (⟨S²⟩ is 4.17, against 3.75 for a pure quartet), and no energy is corrected for that.", "ωB97M-V": 0.48, "PBE0-D3(BJ)": 0.6, "r²SCAN-D4": 0.64, "B2GP-PLYP-D3(BJ)": 1.18, "CCSD(T)": 0.45}, {"member": "e⁻ + FeF(CO)2 → FeF(CO)⁻ + CO", "note": "The methods disagree on the spin of FeF(CO)2: the doublet is lower in r²SCAN-D4 and B2GP-PLYP-D3(BJ), by up to 0.37 eV. The relaxed FeF(CO)2 is taken as the quartet in every method. In the reference determinant of CCSD(T), FeF(CO)2 is a mixture of spins (⟨S²⟩ is 4.07, against 3.75 for a pure quartet), which makes CCSD(T) and B2GP-PLYP-D3(BJ) less sure. Its own record has more doubts.", "ωB97M-V": -0.52, "PBE0-D3(BJ)": -0.34, "r²SCAN-D4": -0.25, "B2GP-PLYP-D3(BJ)": -0.46, "CCSD(T)": -0.81}, {"member": "e⁻ + FeF2(CO)2 → FeF2(CO)⁻ + CO", "note": "In ωB97M-V, FeF2(CO)⁻ is a mixture of spins (⟨S²⟩ is 4.11, against 3.75 for a pure quartet), and no energy is corrected for that.", "ωB97M-V": -1.05, "PBE0-D3(BJ)": -1.22, "r²SCAN-D4": -1.44, "B2GP-PLYP-D3(BJ)": -0.82, "CCSD(T)": -1.14}], "agreement": {"margin": 0.05, "all methods": {"on_each_member's_sign": {"agree": 3, "disagree": 0}, "on_each_pair's_order": {"agree": 3, "disagree": 0}}, "PBE0-D3(BJ) against ωB97M-V": {"on_each_member's_sign": {"agree": 3, "disagree": 0}, "on_each_pair's_order": {"agree": 3, "disagree": 0}, "mean_difference": 0.0433, "mean_absolute_difference_as_percent_of_the_mean_size": 22.9, "mean_absolute_difference_in_changes_between_members_as_percent_of_their_mean_size": 22.9}, "r²SCAN-D4 against ωB97M-V": {"on_each_member's_sign": {"agree": 3, "disagree": 0}, "on_each_pair's_order": {"agree": 3, "disagree": 0}, "mean_difference": 0.0133, "mean_absolute_difference_as_percent_of_the_mean_size": 40.0, "mean_absolute_difference_in_changes_between_members_as_percent_of_their_mean_size": 43.1}, "B2GP-PLYP-D3(BJ) against ωB97M-V": {"on_each_member's_sign": {"agree": 3, "disagree": 0}, "on_each_pair's_order": {"agree": 3, "disagree": 0}, "mean_difference": 0.33, "mean_absolute_difference_as_percent_of_the_mean_size": 48.3, "mean_absolute_difference_in_changes_between_members_as_percent_of_their_mean_size": 41.8}, "CCSD(T) against ωB97M-V": {"on_each_member's_sign": {"agree": 3, "disagree": 0}, "on_each_pair's_order": {"agree": 3, "disagree": 0}, "mean_difference": -0.137, "mean_absolute_difference_as_percent_of_the_mean_size": 20.0, "mean_absolute_difference_in_changes_between_members_as_percent_of_their_mean_size": 17.0}}}]}